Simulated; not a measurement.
{"formula": "Cu3Ga3Te4Se2", "space_group": "C2", "property": "point defect", "of": {"defect": "interstitial H"}, "method": {"name": "r²SCAN+rVV10 supercell at one k-point, searched from several starting structures in PBEsol, corrected for its size, and set against HSE06's band edges", "program": "VASP 6.6.1, with our DFT code for the band edges and the permittivity, and pydefect 0.10.1 for the correction", "known_error": "Hydrogen's levels were 0.07 eV from measured ones on average in eight semiconductors; formation energies were 0.5 eV off for Schottky and Frenkel pairs, nearly all in halides, and a like calculation of neutral oxygen vacancies was 0.8 eV off."}, "notes": ["Charges from +1 to −1 were calculated, in a supercell of 96 atoms whose images lie 11.7 Å apart. There, at one mean-value k-point, away from Γ, VASP relaxed 13 defect structures with PBEsol, and then, with r²SCAN+rVV10, the best at each charge that the defect held. A relaxation stops, often at its first step in the second functional, once it is predicted to gain under 4 meV more in the first or 8 meV in the second, and that gain is counted. One that runs out of steps may have up to 50 meV left. The size correction (after Kumagai and Oba) uses a static permittivity of 12.6 to 13.5 by axis.", "H₂ is taken as no richer than at 1000 K and 1 bar, and all else is at 0 K.", "Only its likeliest places were calculated, so a lower one may have been missed. Only the nearest neighbours are listed, so longer bonds may be left out.", "The remaining notes are on the crystal's structure and ground state.", "r²SCAN+rVV10 puts Cu's and Ag's filled d levels too high, so such a compound's gap is typically 0.6 to 1.1 eV too narrow, and can close.", "With spin–orbit coupling a gap in r²SCAN+rVV10 is usually too narrow, so it needn't be nearer the real one than the gap without."], "caution": "The crystal's structure or ground state is in some doubt; see the notes after the results.", "values": {"host_band_gap_eV": 1.31, "stable_charges": [1, -1], "transition_levels": [{"charges": "+1/-1", "above_valence_band_eV": 0.65, "below_conduction_band_eV": 0.66}], "formation_energy_with_fermi_level_at_valence_band_top_eV": {"+1": 1.27, "-1": 2.58}, "formation_energy_with_fermi_level_in_mid_gap_eV": 1.92, "growth_for_these_energies": {"favours_the_defect": "most", "chemical_potentials_from_elements_at_0_K_eV": {"H": -0.71}, "in_equilibrium_with": ["H₂ gas at 1000 K and 1 bar"]}}, "structure": {"cell": {"a": 35.382, "b": 5.875, "c": 5.86, "beta": 99.27}, "sites": [["Cu", "4c", 0.0363, 0, 0.2854], ["Cu", "4c", 0.1253, 0.5145, 0.3844], ["Cu", "4c", 0.2057, 0.5201, 0.9399], ["Ga", "4c", 0.0385, 0.498, 0.7887], ["Ga", "4c", 0.1246, 0.9961, 0.865], ["Ga", "4c", 0.2066, 0.9907, 0.4686], ["Te", "4c", 0.0812, 0.2501, 0.5629], ["Te", "4c", 0.0811, 0.7529, 0.0913], ["Te", "4c", 0.1663, 0.2633, 0.1652], ["Te", "4c", 0.2499, 0.2538, 0.7637], ["Se", "2a", 0, 0.2501, 0], ["Se", "2b", 0, 0.7478, 0.5], ["Se", "4c", 0.1649, 0.7494, 0.6637]], "relaxed_in": "r²SCAN+rVV10", "starting_structure": "a calculated one from the Materials Project"}, "ground_state": {"method": "r²SCAN+rVV10", "program": "our DFT code", "energy_above_hull_meV_per_atom": 17, "magnetic_order": "none"}, "notes_on_the_results": {"notes": ["Aligned by the mean electrostatic potential, HSE06's valence-band top lies 0.45 eV below r²SCAN+rVV10's, and its conduction-band bottom 0.22 eV above r²SCAN+rVV10's, whose gap is 0.64 eV with the supercell's settings. These values leave out spin–orbit coupling, which narrows the ground state's gap by 0.13 eV. Unless it is said below, a deep level stays put while those edges move, so its depth changes by that edge's shift.", "The level (+1/−1) takes more than one electron at once (negative U), and there the charge 0 lies 0.62 eV higher by a hydrogen-like estimate.", "At a charge of +1, it has 1 Se at 1.56 Å and 1 Cu at 1.87 Å. At a charge of −1, it has 2 Ga at 1.78 Å.", "The remaining notes are on the crystal's structure and ground state.", "The ground state's band edges weren't searched for again with spin–orbit coupling, so its gap with that may be too wide."]}, "run_times": {"this_property": ["Our DFT code, r²SCAN single point (24 atoms, 20 k-points): 29 s on 4 vCPUs (AMD EPYC 9R45).", "Our DFT code, r²SCAN single point (24 atoms, 80 k-points): 26 s on 16 vCPUs (AMD EPYC).", "Our DFT code, r²SCAN single point with band energies, 3 runs (24 atoms): from 54 s (35 k-points, bands at 4 k-points) to 5.1 min (42 k-points, bands at 62 k-points) on 4 vCPUs (Intel Xeon), summing to 7.1 min.", "Our DFT code, HSE06 single point with band energies (24 atoms, 25 k-points, bands at 1 k-point): 7.7 min on 32 vCPUs (Intel Xeon).", "Our DFT code, r²SCAN DFPT Γ-point phonons, permittivity and Born charges with their ground state (24 atoms, 80 k-points, further k-points of its own for the field's response): 12 min on 16 vCPUs (AMD EPYC).", "pydefect, finite-size charge corrections, 13 runs: 1 to 3 s each on 4 vCPUs (AMD EPYC), summing to 24 s.", "Its runs, timed or not, include those on the perfect crystal, and any on an element, but not those behind its hull of competing phases."]}}